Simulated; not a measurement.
{"formula": "AgBi2InS5", "space_group": "Cmc2_1", "property": "orbital make-up of the electronic states", "method": {"name": "r²SCAN, with Löwdin's projections of the states", "program": "our DFT code", "known_error": "In our tests on 61 crystals, our DFT code and VASP agreed within 0.05 eV on a centre and 1 point on a share nine times in ten, but another choice of orbitals often changes a share by 10 to 60% of itself, and typically moves a centre by 0.1 eV, or by 0.3 for an early metal's d and 0.7 for a metal's p."}, "notes": ["Our DFT code projects the states on free atoms' orbitals, made orthogonal by Löwdin's method, and our own script averages over energy, so counts and shares are approximate.", "A shell's centre is the mean energy of the middle 80% of its filled states, over all its element's atoms, and its marks are the means around their 10% and 90% points. Its count includes its share of the bonds, so a formally empty shell has one too.", "Energies are from the valence-band top, and states are counted down to −12 eV, or −17 for Bi 6s, Bi 6p, In 5s, In 5p and S 3p. A shell may have gaps between its marks, so its centre is a mean and needn't be a level. Weight in a distant band can pull a mark far out, and the centre too.", "The shares of the highest filled and the lowest empty state are means over any states that are degenerate with them. Those within 0.3 eV can differ, since a flatter band nearby can outweigh that state.", "The rest of the states lies in shells that aren't named, such as most elements' outer s, or in no orbital, as between the atoms. Most metals' empty p shells aren't projected on, so their neighbours' counts and shares take in part of that weight.", "These states are calculated without spin–orbit coupling, which would split Bi 6p and In 5p.", "The remaining notes are on the crystal's structure and ground state.", "r²SCAN puts Cu's and Ag's filled d levels too high, so such a compound's gap is typically 0.6 to 1.1 eV too narrow, and can close.", "With spin–orbit coupling a gap in r²SCAN is usually too narrow, so it needn't be nearer the real one than the gap without."], "values": {"filled_shells": {"Ag 4d": {"electrons_per_atom": 9.8, "centre_eV": -3.2, "lower_mark_eV": -4.4, "upper_mark_eV": -1.2}, "Bi 6s": {"electrons_per_atom": 1.9, "centre_eV": -10.59, "lower_mark_eV": -14.2, "upper_mark_eV": -4.5}, "Bi 6p": {"electrons_per_atom": 2.2, "centre_eV": null, "lower_mark_eV": null, "upper_mark_eV": -1.9}, "In 5s": {"electrons_per_atom": 0.9, "centre_eV": -6.42, "lower_mark_eV": -13.1, "upper_mark_eV": -3.5}, "In 5p": {"electrons_per_atom": 1.5, "centre_eV": null, "lower_mark_eV": null, "upper_mark_eV": -2.0}, "S 3p": {"electrons_per_atom": 4.7, "centre_eV": -2.77, "lower_mark_eV": -5.4, "upper_mark_eV": -0.9}}, "shares_within_0.3_eV_of_the_valence_band_top_percent": {"S 3p": 72, "Ag 4d": 23, "Bi 6p": 2, "the rest": 2}, "shares_within_0.3_eV_of_the_conduction_band_bottom_percent": {"Bi 6p": 36, "S 3p": 27, "In 5s": 18, "In 5p": 4, "Bi 6s": 1, "Ag 4d": 1, "the rest": 15}, "shares_of_the_highest_filled_state_percent": {"S 3p": 75, "Ag 4d": 22, "Bi 6p": 1, "the rest": 1}, "shares_of_the_lowest_empty_state_percent": {"Bi 6p": 43, "S 3p": 19, "In 5s": 12, "In 5p": 5, "Ag 4d": 1, "Bi 6s": 1, "the rest": 19}}, "structure": {"cell": {"a": 3.923, "b": 17.691, "c": 12.714}, "sites": [["Ag", "4a", 0, 0.0124, 0], ["Bi", "4a", 0, 0.347, 0.2778], ["Bi", "4a", 0, 0.4047, 0.7338], ["In", "4a", 0, 0.2937, 0.9828], ["S", "4a", 0, 0.0033, 0.6972], ["S", "4a", 0, 0.1453, 0.924], ["S", "4a", 0, 0.2064, 0.329], ["S", "4a", 0, 0.2192, 0.6136], ["S", "4a", 0, 0.4347, 0.9328]], "relaxed_in": "r²SCAN", "starting_structure": "a calculated one from the Alexandria database"}, "ground_state": {"method": "r²SCAN", "program": "our DFT code", "energy_above_hull_meV_per_atom": 46, "magnetic_order": "none"}, "notes_on_the_results": {"notes": ["Part of Bi 6p lies far down, among the s bands, which pull its lower mark down to −11.8 eV, and can pull its centre too, which comes out at −4.43 eV, so neither is given as a value.", "Part of In 5p lies far down, among the s bands, which pull its lower mark down to −13.8 eV, and can pull its centre too, which comes out at −6.74 eV, so neither is given as a value."]}, "run_times": {"this_property": ["Our DFT code, r²SCAN single point with density of states (18 atoms, 147 k-points, 1,125-point k-mesh for the density of states): 99 s on 16 vCPUs (AMD EPYC)."]}}